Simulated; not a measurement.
{"formula": "BiHg4S2Cl5", "space_group": "P2_1", "property": "effective masses", "method": {"name": "r²SCAN+rVV10 without spin–orbit coupling or phonons, as the bare bands' conductivity masses, averaged over each edge's carriers at 300 K", "program": "The DFT code and BoltzTraP2 26.3.1", "known_error": "Without spin–orbit coupling, masses in compounds of Tl, Pb, Bi, Po or At can be far off, and in our tests on two lead chalcogenides were about four times the measured ones or more."}, "notes": ["A carrier's mass is the harmonic mean over directions.", "The distance to the next band is the least at one k-point, among the states within 0.1 eV of the edge.", "Spin–orbit coupling on its heavy atoms can change the masses markedly.", "Coordinates of k are in the reciprocal axes of the conventional cell.", "The remaining notes are on the crystal's structure and ground state.", "Without spin–orbit coupling, the gap in r²SCAN+rVV10 of a compound of Pb, Bi or Po can be far wider than the real one, as it is in PbTe and Bi₂Te₃.", "With spin–orbit coupling a gap in r²SCAN+rVV10 is usually too narrow, so it needn't be nearer the real one than the gap without."], "caution": "The crystal's structure or ground state is in some doubt; see the notes after the results.", "structure": {"cell": {"a": 7.999, "b": 10.413, "c": 8.72, "beta": 112.01}, "sites": [["Bi", "2a", 0.0024, 0, 0.0097], ["Hg", "2a", -0.0009, 0.2462, 0.5245], ["Hg", "2a", 0.3118, 0.0002, 0.5176], ["Hg", "2a", 0.4259, 0.748, 0.8246], ["Hg", "2a", 0.4497, 0.2402, 0.8572], ["S", "2a", 0.3107, 0.7686, 0.518], ["S", "2a", 0.3044, 0.2293, 0.5517], ["Cl", "2a", 0.0225, 0.2504, 0.9244], ["Cl", "2a", 0.0913, 0.9557, 0.7512], ["Cl", "2a", 0.1068, 0.5256, 0.7269], ["Cl", "2a", 0.3416, 0.4968, 0.1911], ["Cl", "2a", 0.3646, -0.0004, 0.2046]], "relaxed_in": "r²SCAN+rVV10", "starting_structure": "a calculated one from the Materials Project"}, "values": {"electron_mass_mₑ": 0.56, "electron_masses_by_direction_mₑ": {"along b": 0.33, "at 7° from a": 0.58, "at 7° from the normal to the ab plane": 1.6}, "electron_density_of_states_mass_mₑ": 0.62, "effective_density_of_conduction_states_at_300_K_per_cm3": 1.2e+19, "conduction_bottom_at": "zone-boundary point k = (0, 0, 0.5)", "distance_to_the_next_conduction_band_eV": 0.22, "hole_mass_mₑ": 1.9, "hole_masses_by_direction_mₑ": {"normal to the ab plane": 1.1, "along b": 3.0, "along a": 3.0}, "hole_density_of_states_mass_mₑ": 2.8, "effective_density_of_valence_states_at_300_K_per_cm3": 1.2e+20, "valence_top_at": "near k = (0, 0.12, 0)", "distance_to_the_next_valence_band_eV": 0.04}, "ground_state": {"method": "r²SCAN+rVV10", "program": "dft", "energy_above_hull_meV_per_atom": 0, "magnetic_order": "none"}, "notes_on_the_results": {"notes": ["The remaining notes are on the crystal's structure and ground state.", "The ground state's band edges weren't searched for again with spin–orbit coupling, so its gap with that may be too wide."]}, "run_times": {"this_property": ["r²SCAN+rVV10 single point with band energies, 6 runs (24 atoms, 16 k-points): from 26 s (bands at 32 k-points) to 3.2 min (bands at 320 k-points) on 16 vCPUs, summing to 12 min.", "BoltzTraP2, band interpolation and Boltzmann transport (24 atoms, 6 bands, 726 irreducible k-points): 13 s on 4 vCPUs (AMD EPYC).", "Together these used 3.2 vCPU-hours."]}}